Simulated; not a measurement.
{"series": "Hf(CH3)Cp2* → Hf(CH3)(Cp)* + (Cp)* (Cp is cyclopentadienyl, C5H5), on the clean faces of conductors", "what_changes": "the face", "about": "These values are gathered from the members' own records, and the series may have further members that aren't given here. A pair of members is compared in the methods that have both. The methods disagree on it if two put it in opposite orders, each by more than any stated margin, and it's otherwise too close to tell if one is within that margin. Signs are counted likewise. A percentage is null where the mean size is within the margin. Agreement between methods doesn't show that they're right.", "quantities": [{"quantity": "the reaction's energy, in eV", "methods_and_checks": ["Plane-wave PAW DFT. rev-vdW-DF2 made the structures and vibrations, from starts that learned potentials proposed, and r²SCAN+rVV10, optB88-vdW and RPBE are single points on those structures. optB88-vdW is close kin to rev-vdW-DF2, so their agreement shows little, and RPBE has no dispersion, so it binds large fragments too weakly. A star marks what is adsorbed. Each fragment is alone in its cell on a clean face, where a film that grows is crowded and rough. Energies are electronic, with no zero-point energy unless they say so. Against 9 binding energies of H, O and small molecules on Ru, Rh and Ir, derived from measurements, the mean absolute error was 0.33 eV (29% of the mean size) in rev-vdW-DF2, 0.49 (43%) in r²SCAN+rVV10, 0.33 (29%) in optB88-vdW and 0.29 (25%) in RPBE. In rev-vdW-DF2, all of them were too strong. RPBE's error is mostly that of NH₃ and two alkanes, which it binds too weakly or not at all. In rev-vdW-DF2, 7 differences between them of over 0.2 eV (0.61 on average) were 25% off, and 100% had the right sign. So rev-vdW-DF2 missed our pass mark (0.2 eV and 25%, with differences under 50% off and 85% right in sign). Trends between faces are barely tested. No measured case had a halogen, a precursor or a large ligand, or was on Mo or a compound. In all 26 whole reactions that were checked against tabulated enthalpies (of metal halides, carbonyls and RuO₄), all four methods put the way from the gaseous precursor to the film too far uphill, by a mean 1.6 to 1.9 eV a molecule (47% to 57% of the mean size). Their spread doesn't show this error, and how it's shared among the steps is unknown."], "members": [{"member": "HfN(100)", "r²SCAN+rVV10": -0.85, "optB88-vdW": -0.81, "RPBE": -0.89}, {"member": "HfSi(210)", "rev-vdW-DF2": -0.55, "r²SCAN+rVV10": -0.5, "optB88-vdW": -0.55, "RPBE": -0.83}]}, {"quantity": "the barrier, as the rise from the reactants to the highest of them, the top and the products, in eV", "methods_and_checks": ["Plane-wave PAW DFT. rev-vdW-DF2 made the structures and vibrations, from starts that learned potentials proposed, and r²SCAN+rVV10, optB88-vdW and RPBE are single points on those structures. optB88-vdW is close kin to rev-vdW-DF2, so their agreement shows little, and RPBE has no dispersion, so it binds large fragments too weakly. A star marks what is adsorbed. Each fragment is alone in its cell on a clean face, where a film that grows is crowded and rough. Energies are electronic, with no zero-point energy unless they say so. Against 15 barriers of small molecules on Ru, Rh, Ir and NiAl, derived from measurements (three are those of functionals that match molecular beams, one of them RPBE), the mean absolute error was 0.41 eV (46% of the mean size) in rev-vdW-DF2, 0.50 (55%) in r²SCAN+rVV10, 0.35 (39%) in optB88-vdW and 0.16 (18%) in RPBE. On average rev-vdW-DF2 put the 7 from the gas 0.56 eV (77%) too low, the 5 splittings on the surface 0.29 eV (31%) too low and the 3 recombinations 0.28 eV (22%) too high. In rev-vdW-DF2, 29 differences between them of over 0.2 eV (0.87 on average) were 58% off, and 86% had the right sign. So rev-vdW-DF2 missed our pass mark (0.2 eV and 25%, with differences under 50% off and 85% right in sign). RPBE met it. Trends between faces are barely tested. No measured case had a halogen, a precursor or a large ligand, or was on Mo or a silicide. In all 26 whole reactions that were checked against tabulated enthalpies (of metal halides, carbonyls and RuO₄), all four methods put the way from the gaseous precursor to the film too far uphill, by a mean 1.6 to 1.9 eV a molecule (47% to 57% of the mean size). Their spread doesn't show this error, and how it's shared among the steps is unknown."], "members": [{"member": "HfN(100)", "optB88-vdW": 0.99}, {"member": "HfSi(210)", "rev-vdW-DF2": 0.3, "r²SCAN+rVV10": 0.31, "optB88-vdW": 0.26, "RPBE": 0.15}]}]}